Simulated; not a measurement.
{"series": "Monolayers with K on the site of a cation", "what_changes": "the host", "about": "These values are gathered from the members' own records, and the series may have further members that aren't given here. A pair of members is compared in the methods that have both. The methods disagree on it if two put it in opposite orders, each by more than any stated margin, and it's otherwise too close to tell if one is within that margin. Signs are counted likewise. A percentage is null where the mean size is within the margin. Agreement between methods doesn't show that they're right.", "quantities": [{"quantity": "the neutral defect's formation energy, with every element from its own phase, in eV", "methods_and_checks": ["Plane-wave DFT, of single defects or pairs in free-standing monolayers, in cells of 72 to 252 sites at Γ, with no spin–orbit coupling. Each charge's lowest shape and spin was searched for, and charged cells are corrected to a lone defect. HSE06, r²SCAN+rVV10 and rev-vdW-DF2 are relaxed on their own lattices. The screened hybrid, whose exact exchange follows the sheet's screening, is a single point on HSE06's structure. X_Y is X on a site of Y, v a vacancy, ad an adatom and i an interstitial. The levels missed their lab check, by about 15% of the gap against 12 that were measured on substrates, and ordered those no better than chance. HSE06's type of doping was right in 24 of 26 cases. No formation energy was checked against a measurement."], "members": [{"member": "K_Mo in MoS₂", "note": "At the charge 0 the same atoms were 1.2 eV lower as another defect, in HSE06, which isn't counted.", "HSE06": 8.33, "r²SCAN+rVV10": 7.32, "rev-vdW-DF2": 7.15}, {"member": "K_W in WS₂", "note": "The defect overlaps its images, so this value depends on the cell's size. In r²SCAN+rVV10 it moves by +0.12 eV from Γ to the zone's boundary.", "HSE06": 7.89, "r²SCAN+rVV10": 6.97, "rev-vdW-DF2": 6.8}, {"member": "K_W in WSe₂", "HSE06": 6.29, "r²SCAN+rVV10": 5.39, "rev-vdW-DF2": 5.29}, {"member": "K_Mo in MoSe₂", "HSE06": 6.84, "r²SCAN+rVV10": 5.9, "rev-vdW-DF2": 5.77}, {"member": "K_Mo in MoTe₂", "HSE06": 4.94, "r²SCAN+rVV10": 4.13, "rev-vdW-DF2": 4.1}, {"member": "K_B in h-BN", "HSE06": 7.37, "r²SCAN+rVV10": 6.72, "rev-vdW-DF2": 6.66}], "agreement": {"margin": 0.1, "all methods": {"on_each_member's_sign": {"agree": 6, "disagree": 0}, "on_each_pair's_order": {"agree": 15, "disagree": 0}}, "r²SCAN+rVV10 against HSE06": {"on_each_member's_sign": {"agree": 6, "disagree": 0}, "on_each_pair's_order": {"agree": 15, "disagree": 0}, "mean_difference": -0.872, "mean_absolute_difference_as_percent_of_the_mean_size": 12.6, "mean_absolute_difference_in_changes_between_members_as_percent_of_their_mean_size": 9.9}, "rev-vdW-DF2 against HSE06": {"on_each_member's_sign": {"agree": 6, "disagree": 0}, "on_each_pair's_order": {"agree": 15, "disagree": 0}, "mean_difference": -0.982, "mean_absolute_difference_as_percent_of_the_mean_size": 14.1, "mean_absolute_difference_in_changes_between_members_as_percent_of_their_mean_size": 14.2}}}, {"quantity": "the (+1/0) level, in eV above the middle of each method's own gap", "methods_and_checks": ["Plane-wave DFT, of single defects or pairs in free-standing monolayers, in cells of 72 to 252 sites at Γ, with no spin–orbit coupling. Each charge's lowest shape and spin was searched for, and charged cells are corrected to a lone defect. HSE06, r²SCAN+rVV10 and rev-vdW-DF2 are relaxed on their own lattices. The screened hybrid, whose exact exchange follows the sheet's screening, is a single point on HSE06's structure. X_Y is X on a site of Y, v a vacancy, ad an adatom and i an interstitial. The levels missed their lab check, by about 15% of the gap against 12 that were measured on substrates, and ordered those no better than chance. HSE06's type of doping was right in 24 of 26 cases. No formation energy was checked against a measurement."], "members": [{"member": "K_Mo in MoS₂", "note": "HSE06's gap is 2.22 eV. At the charge +1 the same atoms were 2.6 eV lower as another defect, in HSE06, which isn't counted. At the charge 0 the same atoms were 1.2 eV lower as another defect, in HSE06, which isn't counted.", "HSE06": -0.86, "screened hybrid": -0.85, "r²SCAN+rVV10": -0.84, "rev-vdW-DF2": -0.8}, {"member": "K_W in WS₂", "note": "HSE06's gap is 2.36 eV. At the charge +1 the same atoms were 1.8 eV lower as another defect, in r²SCAN+rVV10's rough search, which isn't counted.", "HSE06": -0.92, "screened hybrid": -0.91, "r²SCAN+rVV10": -0.89, "rev-vdW-DF2": -0.88}, {"member": "K_W in WSe₂", "note": "HSE06's gap is 2.08 eV.", "HSE06": -0.88, "screened hybrid": -0.86, "r²SCAN+rVV10": -0.83, "rev-vdW-DF2": -0.81}, {"member": "K_Mo in MoSe₂", "note": "HSE06's gap is 1.98 eV.", "HSE06": -0.86, "screened hybrid": -0.83, "r²SCAN+rVV10": -0.8, "rev-vdW-DF2": -0.75}, {"member": "K_Mo in MoTe₂", "note": "HSE06's gap is 1.57 eV. At the charge +1, r²SCAN+rVV10 has another shape or spin than HSE06, and rev-vdW-DF2 starts from that.", "HSE06": -0.74, "screened hybrid": -0.7, "r²SCAN+rVV10": -0.66, "rev-vdW-DF2": -0.56}, {"member": "K_B in h-BN", "note": "HSE06's gap is 5.67 eV.", "HSE06": -2.72, "screened hybrid": -2.43, "r²SCAN+rVV10": -2.98}], "agreement": {"margin": 0.1, "all methods": {"on_each_member's_sign": {"agree": 6, "disagree": 0}, "on_each_pair's_order": {"agree": 9, "disagree": 0, "too_close_to_tell": 6}}, "screened hybrid against HSE06": {"on_each_member's_sign": {"agree": 6, "disagree": 0}, "on_each_pair's_order": {"agree": 9, "disagree": 0, "too_close_to_tell": 6}, "mean_difference": 0.0667, "mean_absolute_difference_as_percent_of_the_mean_size": 5.7, "mean_absolute_difference_in_changes_between_members_as_percent_of_their_mean_size": 14.9}, "r²SCAN+rVV10 against HSE06": {"on_each_member's_sign": {"agree": 6, "disagree": 0}, "on_each_pair's_order": {"agree": 9, "disagree": 0, "too_close_to_tell": 6}, "mean_difference": -0.00333, "mean_absolute_difference_as_percent_of_the_mean_size": 7.2, "mean_absolute_difference_in_changes_between_members_as_percent_of_their_mean_size": 18.2}, "rev-vdW-DF2 against HSE06": {"on_each_member's_sign": {"agree": 5, "disagree": 0}, "on_each_pair's_order": {"agree": 4, "disagree": 0, "too_close_to_tell": 6}, "mean_difference": 0.092, "mean_absolute_difference_as_percent_of_the_mean_size": 10.8, "mean_absolute_difference_in_changes_between_members_as_percent_of_their_mean_size": null}}}, {"quantity": "the (0/-1) level, in eV above the middle of each method's own gap", "methods_and_checks": ["Plane-wave DFT, of single defects or pairs in free-standing monolayers, in cells of 72 to 252 sites at Γ, with no spin–orbit coupling. Each charge's lowest shape and spin was searched for, and charged cells are corrected to a lone defect. HSE06, r²SCAN+rVV10 and rev-vdW-DF2 are relaxed on their own lattices. The screened hybrid, whose exact exchange follows the sheet's screening, is a single point on HSE06's structure. X_Y is X on a site of Y, v a vacancy, ad an adatom and i an interstitial. The levels missed their lab check, by about 15% of the gap against 12 that were measured on substrates, and ordered those no better than chance. HSE06's type of doping was right in 24 of 26 cases. No formation energy was checked against a measurement."], "members": [{"member": "K_Mo in MoS₂", "note": "HSE06's gap is 2.22 eV. At the charge 0 the same atoms were 1.2 eV lower as another defect, in HSE06, which isn't counted.", "HSE06": -0.05, "screened hybrid": -0.03, "r²SCAN+rVV10": -0.04, "rev-vdW-DF2": 0.03}, {"member": "K_W in WS₂", "note": "HSE06's gap is 2.36 eV.", "HSE06": -0.09, "screened hybrid": -0.07, "r²SCAN+rVV10": -0.05, "rev-vdW-DF2": -0.02}, {"member": "K_W in WSe₂", "note": "HSE06's gap is 2.08 eV.", "HSE06": -0.12, "screened hybrid": -0.11, "r²SCAN+rVV10": -0.09, "rev-vdW-DF2": -0.06}, {"member": "K_Mo in MoSe₂", "note": "HSE06's gap is 1.98 eV.", "HSE06": -0.14, "screened hybrid": -0.12, "r²SCAN+rVV10": -0.1, "rev-vdW-DF2": -0.04}, {"member": "K_Mo in MoTe₂", "note": "HSE06's gap is 1.57 eV.", "HSE06": -0.2, "screened hybrid": -0.16, "r²SCAN+rVV10": -0.12, "rev-vdW-DF2": -0.02}, {"member": "K_B in h-BN", "note": "HSE06's gap is 5.67 eV.", "HSE06": 0.65, "screened hybrid": 0.94, "r²SCAN+rVV10": 0.39, "rev-vdW-DF2": 0.41}], "agreement": {"margin": 0.1, "all methods": {"on_each_member's_sign": {"agree": 1, "disagree": 0, "too_close_to_tell": 5}, "on_each_pair's_order": {"agree": 5, "disagree": 0, "too_close_to_tell": 10}}, "screened hybrid against HSE06": {"on_each_member's_sign": {"agree": 4, "disagree": 0, "too_close_to_tell": 2}, "on_each_pair's_order": {"agree": 6, "disagree": 0, "too_close_to_tell": 9}, "mean_difference": 0.0667, "mean_absolute_difference_as_percent_of_the_mean_size": 32.0, "mean_absolute_difference_in_changes_between_members_as_percent_of_their_mean_size": 32.1}, "r²SCAN+rVV10 against HSE06": {"on_each_member's_sign": {"agree": 2, "disagree": 0, "too_close_to_tell": 4}, "on_each_pair's_order": {"agree": 5, "disagree": 0, "too_close_to_tell": 10}, "mean_difference": -0.01, "mean_absolute_difference_as_percent_of_the_mean_size": 36.8, "mean_absolute_difference_in_changes_between_members_as_percent_of_their_mean_size": 39.6}, "rev-vdW-DF2 against HSE06": {"on_each_member's_sign": {"agree": 1, "disagree": 0, "too_close_to_tell": 5}, "on_each_pair's_order": {"agree": 5, "disagree": 0, "too_close_to_tell": 10}, "mean_difference": 0.0417, "mean_absolute_difference_as_percent_of_the_mean_size": 58.4, "mean_absolute_difference_in_changes_between_members_as_percent_of_their_mean_size": 49.0}}}]}